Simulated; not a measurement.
{"formula": "CaLaMgAg", "space_group": "P4mm", "property": "optical response and colour of a metal", "method": {"name": "r²SCAN", "program": "dft", "known_error": "In our tests on 21 metals, its reflectance near 633 nm missed the measured one by 4 percentage points in the median, but by 19 to 28 in copper, TiN and AuAl₂, and in an earlier test by 38 in VN."}, "notes": ["The spectrum is that of independent particles, without local fields or spin–orbit coupling. The free electrons' damping isn't calculated, but taken as 0.1 eV. The transitions between bands are smeared by 0.1 eV, and their lifetimes, which would smooth peaks and dips, are left out.", "A reflectance is a flat surface's at normal incidence, and the colour is that of its mirror reflection in daylight. They and ε are means over polarisations. The film is free-standing and has that mean ε, and the sunlight is AM1.5G. The sphere is far smaller than the wavelength, and a value for a range is a mean over photon energy. The dip is the lowest clear local minimum from 390 to 750 nm, and its place is only rough.", "r²SCAN puts the filled d bands of Ag too high, so any transitions from them begin too low, in a true metal by some tenths of an eV. These are the figures of the magnetic order that is given, and can change much with that order. The plasma energy and colour can be far off if the moments are false. r²SCAN misplaces the f levels of La, so the transitions from or to them are unreliable.", "The lowest plasmon is taken as the first energy at which ε₁ rises through zero with an ε₂ under 2, or under 5 if that zero is sharp. The strongest peak of energy loss can lie far higher. Over 8 eV ε₁ often grazes zero, so the plasmon can be many eV wide, and another zero could have counted. Its energy hasn't been tested against measurement."], "caution": "The crystal's structure or ground state is in some doubt; see the notes after the results.", "values": {"unscreened_plasma_energy_of_free_electrons_eV": 3.45, "least_unscreened_plasma_energy_over_polarisations_eV": 2.53, "polarisation_of_plasmon_and_onset": "across c", "lowest_plasmon_eV": 10.25, "interband_onset_eV": null, "reflectance_percent": {"450 nm": 51, "550 nm": 55, "633 nm": 59, "650 nm": 60}, "permittivity_at_633_nm": {"ε1": -6.4, "ε2": 11}, "dip_in_reflectance": {"wavelength_nm": 450, "reflectance_percent": 51}, "interband_ε2": {"0.5 eV": 92, "0.75 eV": 52, "1 eV": 37, "1.25 eV": 22, "1.5 eV": 15, "2 eV": 11, "3 eV": 7.6, "5 eV": 3.6}, "plasmonic_quality_−ε1/ε2_at_633_nm": 0.56, "colour_CIELAB": {"L*": 79, "a*": 1, "b*": 3, "C*": 3}, "sunlight_absorbed_by_an_opaque_piece_percent": 37, "daylight_through_a_10_nm_film_percent": 37, "width_of_hyperbolic_range_eV": 0.0, "absorption_of_a_small_sphere_in_water_um2_per_um3": {"400 to 700 nm": 27, "700 to 1350 nm": 6.2}, "mean_interband_ε2_from_800_to_2500_nm": 38}, "structure": {"cell": {"a": 3.822, "c": 7.874}, "sites": [["Ca", "1a", 0, 0, 0], ["La", "1a", 0, 0, 0.463], ["Mg", "1b", 0.5, 0.5, 0.7342], ["Ag", "1b", 0.5, 0.5, 0.224]], "relaxed_in": "r²SCAN", "starting_structure": "a calculated one from the Alexandria database"}, "ground_state": {"method": "r²SCAN", "program": "dft", "energy_above_hull_meV_per_atom": 38, "magnetic_order": "ferromagnetic", "kind_of_order_is_decided_in_this_method": false}, "notes_on_the_results": {"notes": ["The free electrons' plasma energy is 3.45 eV (3.8 across c and 2.5 along c). The plasmon is given for light polarised across c, where the crystal conducts best. With the transitions between bands, the lowest plasmon lies at 10.25 eV, where that polarisation's ε₁ rises through zero and ε₂, with the free electrons' part, is 0.40.", "For light polarised across c, the ε₂ of the transitions between bands is already over 1 at 0.3 eV, the lowest energy that is looked at, so no onset is given. A clear window, in which it stays under 1 just above the plasmon, is looked for only where the plasmon lies under 5 eV.", "At 633 nm, depending on the polarisation, it reflects 58% across c and 60% along c, a contrast of 2 points.", "The absorption of a small sphere of it in water has no strong, clear peak between 0.5 and 5 eV, but rises to 99 μm² per μm³ by 5 eV. The sphere's plasmon needs ε₁ near −3.5 and a small ε₂.", "From 0.3 eV, the lowest energy that is looked at, to 0.42 eV, ε₁ is negative for one polarisation and positive for another. But to count as hyperbolic it has to be larger in size than ε₂ in both, and no such range is 0.05 eV wide. Within that stretch it comes nearest at 0.30 eV, where ε is −53 + 135i across c and 25 + 125i along c.", "The remaining notes are on the crystal's structure and ground state.", "The magnetic order is undecided, since a rougher run with opposed spins, which are slight within the atomic spheres, ended near or below parallel spins and wasn't followed up. DFT often gives a metal weak moments that the real one lacks, so this one's may not be real."]}, "run_times": {"this_property": ["r²SCAN single point with independent-particle optics (4 atoms, 1,728 k-points, 75 bands, k·p interpolation between the k-points, spin-polarised): 3.2 min on 4 vCPUs (AMD EPYC)."]}}